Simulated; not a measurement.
{"material": "amorphous B₀.₈Hf₀.₂O₁.₆ on monolayer MoTe₂", "family": "amorphous insulators on monolayer channels", "design": {"channel": "MoTe2", "host": "B", "guest": "Hf", "share": 0.2, "nitrogen": 0}, "what": "one periodic stack of amorphous B₀.₈Hf₀.₂O₁.₆ and monolayer MoTe₂, with two interfaces", "formula": "Hf13Mo12B52H8O108Te24", "method": "A stack is periodic, with one perfect trigonal prismatic sheet of 12 formula units between the two faces of a film of the insulator. The film was melted and quenched alone by the learned potential PET-MAD, with every mass set to 25 u, and four hydrogens on each face, which extra anions balance (two H₂O in an oxide). Restraints kept it within 21 Å, the anions apart, and each hydrogen on an anion near its face. That potential, with D3's dispersion, laid the sheet on the film and set the stack's height. Then r²SCAN+rVV10 relaxed its atoms for up to about eight steps at Γ, and r²SCAN at one other k-point lined up the sheet and the film's middle by the potentials at their atoms. The insulator's edges are medians over 6 cells of the glass alone, which PET-MAD quenched and r²SCAN relaxed. They are from PBE0 with 1/ε∞ of exact exchange, in one snapshot of PET-MAD's zero-point and 300 K vibrations. The sheet is cut from the 2H crystal, as r²SCAN+rVV10 relaxes that. Its edges are the free sheet's in HSE06, each moved as spin–orbit coupling moves r²SCAN's. The code is our DFT code, but for the crystal, the spin–orbit shifts and the glass's ε∞, which are VASP's.", "check_against_measurements": {"summary": "This method failed its check, against 20 barriers for holes by photoemission on MoS₂ and WS₂ of one or more layers. A change of insulator was 1.31 eV off (root mean square), where 0.5 was allowed and predicting no change gives 1.28. The values were 1.0 eV off, and the worst, one each of TiO₂ and ZnO, 2.5 eV. Three changes of channel on silica were 0.95 eV off, against 0.57. Six conduction edges by internal photoemission were from 0.4 eV too low to 1.4 eV too high. These figures are from before hydrogen was tethered to the anions in the melt. The channel's gap, which the barrier for electrons subtracts, is unchecked, as are the density, the permittivity and the bonds.", "properties": {}}, "caveats": ["The barriers rest on the dipoles of the film's faces, which the potential and the assumed amount of hydrogen set, and the standard errors leave that out. The potential feels no long-range field, and nothing keeps a film unpolarised. So a stack's barriers are for the film's middle, between faces whose own can differ by 2 eV. An insulator that is grown on a sheet may meet it quite differently, and its screening of the sheet's gap isn't included.", "A stack has a gap if r²SCAN gives it over 0.3 eV at its one k-point. The others are averaged in, and the mean is unsound if they are the majority.", "By our own rule, a cell is partly crystallised if its cations' strongest Bragg peak is over half a perfect crystal's. Glassy ones have 0.15 to 0.4 of it, and some lie between.", "The hybrid's gaps of these glasses can miss those of real films by about 2 eV either way. Silica's is 9.9 eV against a measured 8.9 (Afanas'ev and Stesmans, 2000).", "The quick quench leaves defects in some films, such as molecules of water, or silicon with under four anions."], "this_stack": {"electron_barrier_ev": 2.997, "hole_barrier_ev": 4.669, "r2scan_gap_at_one_k_point_ev": 1.534}, "mean_of_all_stacks": {"electron_barrier_ev": 2.678, "hole_barrier_ev": 4.985, "percent_with_a_gap": 100.0}, "partly_crystallised": false, "strongest_bragg_peak_of_the_cations": 0.123, "closest_pair_across_without_hydrogen": {"atoms": "Te–O", "angstrom": 3.25}, "hydrogens_on_no_anion": 0, "oxygens_with_two_or_more_hydrogens": 0, "quench_ps": 15.0, "structure_from_learned_potential": {"lattice_angstrom": [[12.271, 0.0, 0.0], [-6.135, 10.627, 0.0], [0.0, 0.0, 26.465]], "sites_fractional": [["Mo", 0.1508, 0.663, 0.071], ["Te", 0.8174, 0.3304, 0.0028], ["Te", 0.8173, 0.3299, 0.1384], ["Mo", 0.3177, 0.9976, 0.0719], ["Te", 0.9841, 0.6641, 0.0035], ["Te", 0.9848, 0.6631, 0.1393], ["Mo", 0.1511, 0.1636, 0.0719], ["Te", 0.8187, 0.8306, 0.0032], ["Te", 0.8176, 0.8307, 0.1393], ["Mo", 0.317, 0.4974, 0.0706], ["Te", 0.9851, 0.1634, 0.0031], ["Te", 0.9841, 0.1644, 0.139], ["Mo", 0.4854, 0.8305, 0.0703], ["Te", 0.1507, 0.4967, 0.0025], ["Te", 0.1511, 0.4968, 0.1389], ["Mo", 0.4852, 0.3312, 0.0715], ["Te", 0.151, 0.9968, 0.0042], ["Te", 0.1515, 0.9972, 0.1401], ["Mo", 0.6517, 0.6645, 0.0713], ["Te", 0.3173, 0.3301, 0.004], ["Te", 0.3186, 0.332, 0.1392], ["Mo", 0.818, 0.9971, 0.0711], ["Te", 0.4853, 0.663, 0.0025], ["Te", 0.4831, 0.6628, 0.1379], ["Mo", 0.6512, 0.1635, 0.0706], ["Te", 0.3175, 0.831, 0.0038], ["Te", 0.3187, 0.8296, 0.1383], ["Mo", 0.8178, 0.4972, 0.0711], ["Te", 0.4832, 0.1631, 0.0035], ["Te", 0.4857, 0.1645, 0.139], ["Mo", 0.9847, 0.8306, 0.0719], ["Te", 0.6509, 0.4981, 0.0038], ["Te", 0.6522, 0.4978, 0.1393], ["Mo", 0.9846, 0.3308, 0.0708], ["Te", 0.6526, 0.9974, 0.0025], ["Te", 0.6506, 0.9964, 0.1388], ["O", 0.9556, 0.3668, 0.7114], ["Hf", 0.0937, 0.8524, 0.5179], ["B", 0.4163, 0.0485, 0.4059], ["B", 0.9052, 0.5081, 0.3752], ["O", 0.6012, 0.3456, 0.3298], ["O", 0.8059, 0.3871, 0.6462], ["O", 0.2626, 0.7933, 0.6648], ["B", 0.6253, 0.5938, 0.3777], ["O", 0.9732, 0.0842, 0.5687], ["O", 0.4552, 0.0861, 0.2654], ["B", 0.2421, 0.2324, 0.8803], ["O", 0.6505, 0.0358, 0.3092], ["Hf", 0.5922, 0.18, 0.3131], ["Hf", 0.3377, 0.9074, 0.7207], ["B", 0.9491, 0.1901, 0.7826], ["O", 0.1313, 0.0684, 0.8028], ["B", 0.705, 0.7962, 0.5635], ["Hf", 0.4777, 0.8756, 0.8247], ["B", 0.5184, 0.1421, 0.7907], ["O", 0.6006, 0.7396, 0.2502], ["Hf", 0.1001, 0.403, 0.6432], ["B", 0.5421, 0.5154, 0.8161], ["B", 0.2124, 0.7748, 0.8719], ["B", 0.3328, 0.996, 0.272], ["O", 0.5432, 0.768, 0.8535], ["B", 0.664, 0.0335, 0.4821], ["Hf", 0.9506, 0.5631, 0.827], ["O", 0.002, 0.7063, 0.6819], ["B", 0.2034, 0.6484, 0.7627], ["O", 0.1868, 0.155, 0.7197], ["O", 0.8388, 0.5071, 0.7697], ["O", 0.6935, 0.2081, 0.598], ["O", 0.5459, 0.5469, 0.5242], ["O", 0.6358, 0.4358, 0.5599], ["O", 0.5118, 0.4177, 0.7852], ["O", 0.2484, 0.7161, 0.4654], ["B", 0.3181, 0.7784, 0.2668], ["B", 0.1417, 0.976, 0.6256], ["Hf", 0.1622, 0.7705, 0.4022], ["O", 0.5802, 0.7433, 0.5505], ["O", 0.3001, 0.7706, 0.7753], ["B", 0.0151, 0.2, 0.3888], ["O", 0.505, 0.5103, 0.3904], ["B", 0.3202, 0.2979, 0.5041], ["O", 0.6057, 0.3812, 0.7127], ["O", 0.8356, 0.0098, 0.6402], ["O", 0.6417, 0.8873, 0.6794], ["O", 0.5678, 0.9253, 0.4638], ["O", 0.1713, 0.4851, 0.3324], ["Hf", 0.1153, 0.7192, 0.62], ["O", 0.3299, 0.824, 0.8773], ["B", 0.7126, 0.9709, 0.6397], ["B", 0.1544, 0.9701, 0.3233], ["O", 0.6157, 0.0245, 0.8587], ["B", 0.8555, 0.2474, 0.717], ["O", 0.9845, 0.2498, 0.8284], ["O", 0.7763, 0.1004, 0.4558], ["O", 0.3737, 0.5755, 0.5503], ["Hf", 0.8731, 0.7651, 0.6527], ["B", 0.5362, 0.4345, 0.5368], ["O", 0.9612, 0.0721, 0.388], ["B", 0.6493, 0.4986, 0.6912], ["O", 0.1049, 0.2768, 0.3553], ["O", 0.8977, 0.3036, 0.4947], ["O", 0.4782, 0.2142, 0.7672], ["O", 0.2232, 0.3269, 0.8656], ["O", 0.7384, 0.9201, 0.337], ["O", 0.533, 0.5081, 0.8668], ["O", 0.4333, 0.3221, 0.525], ["O", 0.5152, 0.9808, 0.699], ["O", 0.0561, 0.5417, 0.6437], ["O", 0.1439, 0.1103, 0.8891], ["B", 0.7621, 0.8308, 0.3569], ["B", 0.1575, 0.6441, 0.5002], ["Hf", 0.8014, 0.4971, 0.5872], ["B", 0.2256, 0.6121, 0.3285], ["O", 0.9826, 0.921, 0.5249], ["O", 0.8848, 0.8626, 0.3619], ["O", 0.0451, 0.7568, 0.4548], ["O", 0.0796, 0.619, 0.7665], ["O", 0.2265, 0.5581, 0.7468], ["O", 0.791, 0.4167, 0.3763], ["O", 0.1445, 0.7051, 0.5426], ["O", 0.4313, 0.6362, 0.4298], ["B", 0.9156, 0.3012, 0.8492], ["B", 0.3103, 0.5589, 0.7104], ["O", 0.9299, 0.6802, 0.589], ["O", 0.0953, 0.7234, 0.8659], ["O", 0.7082, 0.5503, 0.3711], ["O", 0.3773, 0.1272, 0.4254], ["O", 0.2574, 0.4572, 0.6791], ["O", 0.0841, 0.0256, 0.3326], ["B", 0.5752, 0.921, 0.7133], ["O", 0.4281, 0.6545, 0.7076], ["O", 0.524, 0.856, 0.3597], ["O", 0.9755, 0.3754, 0.249], ["O", 0.2512, 0.0022, 0.7245], ["O", 0.4209, 0.5949, 0.2779], ["O", 0.2489, 0.0309, 0.288], ["B", 0.7507, 0.2591, 0.6427], ["O", 0.2883, 0.8703, 0.2628], ["B", 0.9618, 0.4283, 0.5081], ["O", 0.7589, 0.1923, 0.6824], ["B", 0.4984, 0.62, 0.5412], ["O", 0.016, 0.5934, 0.3747], ["O", 0.0779, 0.5175, 0.4895], ["O", 0.8717, 0.486, 0.2701], ["O", 0.2286, 0.6597, 0.2806], ["O", 0.1685, 0.4326, 0.5752], ["O", 0.6484, 0.0869, 0.5254], ["B", 0.6895, 0.436, 0.3578], ["B", 0.6811, 0.1488, 0.8462], ["O", 0.6495, 0.9966, 0.6046], ["O", 0.4446, 0.0129, 0.7915], ["B", 0.0765, 0.0351, 0.8496], ["O", 0.2398, 0.9967, 0.4898], ["B", 0.5414, 0.6136, 0.2671], ["O", 0.9728, 0.4279, 0.8522], ["O", 0.1403, 0.8699, 0.3498], ["B", 0.2935, 0.1059, 0.4637], ["B", 0.113, 0.1235, 0.7614], ["O", 0.2685, 0.6943, 0.3682], ["O", 0.7856, 0.9061, 0.5391], ["B", 0.1902, 0.4036, 0.361], ["O", 0.5877, 0.6407, 0.7978], ["O", 0.6204, 0.3315, 0.9066], ["O", 0.7923, 0.7857, 0.7132], ["O", 0.9886, 0.2219, 0.6348], ["O", 0.524, 0.1021, 0.3781], ["B", 0.8452, 0.9033, 0.8634], ["O", 0.5905, 0.5386, 0.2695], ["B", 0.9146, 0.9691, 0.5441], ["O", 0.5732, 0.8713, 0.7606], ["O", 0.899, 0.4621, 0.5408], ["B", 0.9347, 0.1074, 0.6136], ["O", 0.0154, 0.1463, 0.7588], ["O", 0.4379, 0.8016, 0.2538], ["B", 0.8684, 0.3721, 0.2667], ["O", 0.7638, 0.2652, 0.2808], ["O", 0.7491, 0.7848, 0.8507], ["O", 0.7667, 0.5558, 0.6674], ["Hf", 0.6108, 0.7167, 0.7215], ["B", 0.4796, 0.7201, 0.2605], ["Hf", 0.4271, 0.794, 0.4243], ["O", 0.8289, 0.9986, 0.88], ["O", 0.023, 0.9332, 0.6426], ["B", 0.9786, 0.988, 0.3607], ["B", 0.4085, 0.5327, 0.404], ["O", 0.2909, 0.4376, 0.3912], ["B", 0.27, 0.4571, 0.5465], ["B", 0.6646, 0.0953, 0.5754], ["B", 0.6262, 0.7349, 0.8384], ["O", 0.5814, 0.5563, 0.6934], ["O", 0.9746, 0.2556, 0.423], ["O", 0.6623, 0.7166, 0.3692], ["O", 0.3486, 0.9197, 0.4117], ["O", 0.2645, 0.3671, 0.5143], ["B", 0.633, 0.9303, 0.338], ["O", 0.1656, 0.9023, 0.593], ["B", 0.5341, 0.3396, 0.7554], ["O", 0.3653, 0.2653, 0.8876], ["O", 0.2604, 0.1959, 0.4734], ["O", 0.8126, 0.5321, 0.8788], ["O", 0.2404, 0.0838, 0.6455], ["O", 0.8427, 0.1756, 0.7588], ["Hf", 0.9234, 0.524, 0.704], ["B", 0.7136, 0.4304, 0.8931], ["O", 0.9652, 0.9255, 0.8564], ["B", 0.8821, 0.2176, 0.4587], ["B", 0.2284, 0.0823, 0.6974], ["O", 0.6347, 0.2024, 0.8136], ["O", 0.7446, 0.7512, 0.6022], ["O", 0.7976, 0.2246, 0.8669], ["H", 0.7311, 0.0752, 0.2924], ["H", 0.9538, 0.5549, 0.2615], ["H", 0.5424, 0.4579, 0.2862], ["H", 0.9816, 0.3024, 0.2572], ["H", 0.4864, 0.4209, 0.8788], ["H", 0.7446, 0.9871, 0.8792], ["H", 0.3843, 0.2016, 0.8979], ["H", 0.1366, 0.3012, 0.8571]]}, "structure_after_r2scan": {"lattice_angstrom": [[12.271, 0.0, 0.0], [-6.135, 10.627, 0.0], [0.0, 0.0, 26.465]], "sites_fractional": [["Mo", 0.0993, 0.6451, 0.0697], ["Te", 0.7701, 0.3143, 0.0031], ["Te", 0.7684, 0.314, 0.1378], ["Mo", 0.2673, 0.982, 0.0702], ["Te", 0.9341, 0.6472, 0.0019], ["Te", 0.9348, 0.6474, 0.1383], ["Mo", 0.1005, 0.1455, 0.0701], ["Te", 0.7681, 0.8141, 0.0023], ["Te", 0.7687, 0.8147, 0.1378], ["Mo", 0.2684, 0.4823, 0.0695], ["Te", 0.9355, 0.1479, 0.002], ["Te", 0.9352, 0.1475, 0.1382], ["Mo", 0.4364, 0.8149, 0.0698], ["Te", 0.1018, 0.4807, 0.0013], ["Te", 0.1036, 0.4824, 0.1382], ["Mo", 0.436, 0.3148, 0.0696], ["Te", 0.1009, 0.9801, 0.0017], ["Te", 0.1012, 0.9802, 0.1387], ["Mo", 0.6008, 0.6471, 0.0703], ["Te", 0.2673, 0.3135, 0.0023], ["Te", 0.2684, 0.3146, 0.1373], ["Mo", 0.7682, 0.9818, 0.0699], ["Te", 0.4357, 0.6483, 0.0015], ["Te", 0.434, 0.6476, 0.1378], ["Mo", 0.601, 0.1459, 0.0699], ["Te", 0.2665, 0.8137, 0.003], ["Te", 0.2673, 0.8133, 0.137], ["Mo", 0.7678, 0.4816, 0.0701], ["Te", 0.435, 0.1471, 0.0021], ["Te", 0.4352, 0.1482, 0.1379], ["Mo", 0.936, 0.8144, 0.07], ["Te", 0.6018, 0.4826, 0.0021], ["Te", 0.6011, 0.4805, 0.1383], ["Mo", 0.9377, 0.3153, 0.0705], ["Te", 0.6022, 0.9808, 0.0015], ["Te", 0.602, 0.9809, 0.1384], ["O", 0.9659, 0.3728, 0.7096], ["Hf", 0.0553, 0.8159, 0.5206], ["B", 0.4383, 0.0603, 0.4181], ["B", 0.9356, 0.5445, 0.3672], ["O", 0.6223, 0.3607, 0.338], ["O", 0.8228, 0.3944, 0.6434], ["O", 0.2804, 0.8063, 0.6656], ["B", 0.6448, 0.6088, 0.386], ["O", 0.9653, 0.0812, 0.5638], ["O", 0.4707, 0.0954, 0.2788], ["B", 0.2614, 0.2171, 0.8658], ["O", 0.6691, 0.0468, 0.3207], ["Hf", 0.6104, 0.1922, 0.3242], ["Hf", 0.3532, 0.9201, 0.7224], ["B", 0.9814, 0.2235, 0.7795], ["O", 0.0917, 0.0543, 0.7844], ["B", 0.6993, 0.789, 0.5587], ["Hf", 0.4907, 0.8719, 0.8252], ["B", 0.5428, 0.1428, 0.7893], ["O", 0.597, 0.7627, 0.2555], ["Hf", 0.1056, 0.3996, 0.6458], ["B", 0.5544, 0.5078, 0.8111], ["B", 0.2248, 0.7679, 0.8724], ["B", 0.3445, 0.016, 0.2829], ["O", 0.5526, 0.7586, 0.8498], ["B", 0.6729, 0.0373, 0.4838], ["Hf", 0.9548, 0.5711, 0.8241], ["O", 0.0089, 0.711, 0.6741], ["B", 0.2112, 0.6552, 0.7594], ["O", 0.2067, 0.1714, 0.7112], ["O", 0.8478, 0.5149, 0.7644], ["O", 0.6971, 0.2114, 0.5992], ["O", 0.5412, 0.5284, 0.5165], ["O", 0.649, 0.4373, 0.5538], ["O", 0.5362, 0.4135, 0.7802], ["O", 0.2604, 0.7213, 0.4692], ["B", 0.3114, 0.7955, 0.2717], ["B", 0.148, 0.9767, 0.6201], ["Hf", 0.1765, 0.7962, 0.4141], ["O", 0.5751, 0.7248, 0.5449], ["O", 0.3082, 0.7749, 0.7733], ["B", 0.0194, 0.2217, 0.3911], ["O", 0.5215, 0.5227, 0.3926], ["B", 0.3155, 0.2643, 0.5178], ["O", 0.6206, 0.3823, 0.7037], ["O", 0.8393, 0.0062, 0.6383], ["O", 0.6444, 0.8822, 0.6765], ["O", 0.5817, 0.9264, 0.4658], ["O", 0.1727, 0.5072, 0.3407], ["Hf", 0.1383, 0.7275, 0.6201], ["O", 0.3425, 0.815, 0.8764], ["B", 0.7165, 0.9683, 0.6378], ["B", 0.1755, 0.0032, 0.3354], ["O", 0.629, 0.0185, 0.8588], ["B", 0.8667, 0.2528, 0.716], ["O", 0.0042, 0.2682, 0.8276], ["O", 0.7865, 0.107, 0.4586], ["O", 0.3703, 0.5554, 0.5457], ["Hf", 0.8782, 0.7704, 0.647], ["B", 0.54, 0.423, 0.534], ["O", 0.9727, 0.0952, 0.3957], ["B", 0.6588, 0.5004, 0.684], ["O", 0.1104, 0.2957, 0.358], ["O", 0.9154, 0.3012, 0.5031], ["O", 0.5117, 0.2143, 0.7599], ["O", 0.2447, 0.3107, 0.8474], ["O", 0.7575, 0.9272, 0.3443], ["O", 0.5367, 0.4997, 0.8612], ["O", 0.4377, 0.3055, 0.5323], ["O", 0.5273, 0.9836, 0.6988], ["O", 0.0788, 0.5512, 0.6453], ["O", 0.1684, 0.092, 0.8689], ["B", 0.7836, 0.8457, 0.3701], ["B", 0.1696, 0.6428, 0.5024], ["Hf", 0.8112, 0.5014, 0.5836], ["B", 0.2261, 0.6344, 0.3344], ["O", 0.9689, 0.9128, 0.5205], ["O", 0.9076, 0.8842, 0.3771], ["O", 0.0273, 0.7146, 0.4613], ["O", 0.0874, 0.6276, 0.7621], ["O", 0.2311, 0.562, 0.7436], ["O", 0.8257, 0.4477, 0.3752], ["O", 0.1527, 0.6973, 0.5457], ["O", 0.4336, 0.6357, 0.4328], ["B", 0.9234, 0.3043, 0.8495], ["B", 0.3165, 0.5576, 0.7093], ["O", 0.9349, 0.6882, 0.5802], ["O", 0.1087, 0.7187, 0.8643], ["O", 0.7287, 0.5678, 0.3775], ["O", 0.389, 0.1236, 0.4443], ["O", 0.2653, 0.4533, 0.6794], ["O", 0.0967, 0.0511, 0.3406], ["B", 0.5826, 0.9183, 0.712], ["O", 0.435, 0.6525, 0.7066], ["O", 0.5378, 0.853, 0.3616], ["O", 0.9753, 0.3428, 0.2491], ["O", 0.267, 0.0163, 0.7217], ["O", 0.4222, 0.6204, 0.288], ["O", 0.2703, 0.0616, 0.3004], ["B", 0.7599, 0.2653, 0.6425], ["O", 0.2847, 0.8898, 0.2708], ["B", 0.9804, 0.429, 0.5115], ["O", 0.7659, 0.1997, 0.6835], ["B", 0.4945, 0.6012, 0.535], ["O", 0.0403, 0.6423, 0.3674], ["O", 0.0961, 0.5147, 0.4921], ["O", 0.9323, 0.4904, 0.2864], ["O", 0.221, 0.6761, 0.2861], ["O", 0.1702, 0.4253, 0.5774], ["O", 0.6519, 0.0921, 0.5258], ["B", 0.7153, 0.4562, 0.3623], ["B", 0.6974, 0.1436, 0.8478], ["O", 0.6557, 0.0005, 0.6043], ["O", 0.4614, 0.0144, 0.7921], ["B", 0.0784, 0.0212, 0.8342], ["O", 0.2038, 0.9413, 0.4753], ["B", 0.5424, 0.6403, 0.2758], ["O", 0.962, 0.4285, 0.8488], ["O", 0.1661, 0.9111, 0.366], ["B", 0.2818, 0.0696, 0.4731], ["B", 0.1274, 0.1501, 0.7505], ["O", 0.2795, 0.7214, 0.372], ["O", 0.7749, 0.9025, 0.5355], ["B", 0.1984, 0.4217, 0.3621], ["O", 0.5975, 0.6333, 0.7932], ["O", 0.6356, 0.3374, 0.9011], ["O", 0.7989, 0.7841, 0.7089], ["O", 0.9907, 0.2186, 0.6331], ["O", 0.5474, 0.1276, 0.392], ["B", 0.8577, 0.8905, 0.8539], ["O", 0.5947, 0.568, 0.2803], ["B", 0.9045, 0.9654, 0.5395], ["O", 0.5825, 0.869, 0.7589], ["O", 0.9165, 0.4681, 0.5415], ["B", 0.9356, 0.1054, 0.6105], ["O", 0.0743, 0.2243, 0.7517], ["O", 0.4291, 0.8176, 0.2571], ["B", 0.8928, 0.3663, 0.275], ["O", 0.7772, 0.2746, 0.2897], ["O", 0.7567, 0.7704, 0.8483], ["O", 0.7749, 0.5616, 0.6593], ["Hf", 0.6172, 0.7131, 0.7188], ["B", 0.476, 0.7416, 0.2664], ["Hf", 0.4381, 0.7985, 0.4258], ["O", 0.8485, 0.9946, 0.8622], ["O", 0.0297, 0.9382, 0.6369], ["B", 0.9945, 0.011, 0.3707], ["B", 0.4205, 0.5402, 0.4037], ["O", 0.3084, 0.4486, 0.3846], ["B", 0.2671, 0.4364, 0.5488], ["B", 0.6688, 0.0995, 0.5756], ["B", 0.6347, 0.724, 0.8354], ["O", 0.5882, 0.5548, 0.6886], ["O", 0.9703, 0.2762, 0.4218], ["O", 0.6862, 0.7341, 0.3862], ["O", 0.3761, 0.9317, 0.4177], ["O", 0.2565, 0.3318, 0.5253], ["B", 0.6506, 0.9353, 0.3442], ["O", 0.1687, 0.9009, 0.5875], ["B", 0.5584, 0.3389, 0.7486], ["O", 0.3817, 0.2561, 0.8816], ["O", 0.2472, 0.1452, 0.4985], ["O", 0.8143, 0.5461, 0.8712], ["O", 0.2492, 0.082, 0.64], ["O", 0.8657, 0.1844, 0.7571], ["Hf", 0.9381, 0.5321, 0.7008], ["B", 0.7218, 0.4404, 0.8874], ["O", 0.976, 0.9073, 0.8478], ["B", 0.8895, 0.2254, 0.4619], ["B", 0.2419, 0.0906, 0.6918], ["O", 0.6561, 0.2, 0.8138], ["O", 0.7453, 0.7507, 0.5978], ["O", 0.813, 0.2147, 0.8694], ["H", 0.7492, 0.0901, 0.3035], ["H", 0.0131, 0.5476, 0.2712], ["H", 0.5422, 0.4866, 0.2957], ["H", 0.9477, 0.2551, 0.245], ["H", 0.4935, 0.4129, 0.8744], ["H", 0.766, 0.9843, 0.8686], ["H", 0.4017, 0.1975, 0.8973], ["H", 0.1591, 0.2932, 0.8427]]}, "definitions": "The barrier for holes is the channel's valence edge less the insulator's, and that for electrons is the insulator's conduction edge less the channel's. By our own rule, the glass's valence edge passes over one filled level for every 20 anions, which in oxides usually puts it 0.2 to 0.7 eV under the highest, and with nitrogen can put it further. Its conduction edge passes over up to as many empty levels that are spread over fewer than ten atoms.", "run_times": ["r²SCAN and HSE06 on the channel in our DFT code, 2 runs (3 to 12 atoms): 17 to 235 s each on 16 vCPUs (AMD EPYC, Intel Xeon).", "melt, quench and vibrations of the glass with PET-MAD, 6 runs (117 atoms): 2,475 to 3,810 s each on 4 vCPUs (AMD EPYC).", "r²SCAN relaxation of the glass in our DFT code, 6 runs (117 atoms): 193 to 796 s each on 16 vCPUs (AMD EPYC).", "levels of the glass in our DFT code, once with HSE06 and twice with dielectric-dependent PBE0, 6 runs (117 atoms): 282 to 565 s each on 16 vCPUs (AMD EPYC, Intel Xeon).", "melt and quench of the film with PET-MAD, 16 runs (181 atoms): 1,785 to 5,230 s each on 4 vCPUs (AMD EPYC, Intel Xeon).", "relaxation of the sheet on the film with PET-MAD and D3, 16 runs (217 atoms): 656 to 1,534 s each on 4 vCPUs (AMD EPYC).", "r²SCAN+rVV10 relaxation of the stack in our DFT code, 16 runs (217 atoms): 129 to 228 s each on 16 vCPUs (AMD EPYC, Intel Xeon)."]}